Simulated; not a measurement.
{"material": "amorphous SiO₂/largely crystalline HfO₂ with an oxide layer of 50% Lu and 50% Ti", "family": "dipole layers between amorphous silica and largely crystalline hafnia", "design": {"dopant": "Lu", "codopant": "Ti", "share": 50}, "added_cations_1e14_per_cm2": {"Lu": 3.63, "Ti": 3.63}, "method": "Learned potentials made this structure. NEP89 quenched the two films, and PET-MAD relaxed them, and then, with every mass set to 25 u, melted the middle of the stack at 5000 K, held it at 3200 K for 4.5 ps, cooled it to 1400 K in 9 ps and then to 100 K, and relaxed it. r²SCAN at 500 eV (PAW, Γ point, dipole correction) then relaxed it for up to 12 steps, towards 0.12 eV/Å. Atoms tagged 0 stayed where the potentials put them, and those tagged 2 moved as one body. The undoped stacks' and crystalline oxides' values were calculated beforehand in the DFT code, with the same PAW files. A threshold shift is the vacuum step of a blank, which is the same stack with a layer of HfO₂, less this stack's.", "check_against_measurements": "This method missed its check: for six elements, differences between mean shifts were 0.32 V off, where 0.25 was allowed and predicting no change gives 0.44. That supports a large change's direction, and not its size. The other quantities are unchecked. No measured shift was compared for Lu. Measured with Ti alone, in other stacks: about +0.25 V for 1 nm of its oxide (Maeng et al., Applied Physics Letters 96, 082905, 2010).", "limits": "There is no silicon channel, gate metal or fixed charge, and the layer was put at the interface by hand. The potentials have no explicit long-range electrostatics. PET-MAD's energies favour large dipoles more than r²SCAN's do, so it probably exaggerates differences between layers. The slab's free faces can set its gap. The melt's height is fixed by an assumed volume for each oxide, which the added thickness mostly repeats.", "note": "This is one small glass. Its step scatters from glass to glass by 0.6 to 1.2 V, depending on the layer, so only the mean of many is a prediction. A state's shares are as the DFT code divides it among the atoms, and another division would give other shares.", "zero_of_the_shifts": "The blank only adds HfO₂ to HfO₂, which should shift nothing, yet its vacuum step lies 0.26 ± 0.05 V from that of the stack with no layer, for an unknown cause. So the zero of these shifts is unsure by about that much, and those from the blank were mostly more negative than the measured ones. This layer's mean shift is negative from the blank and positive from the stack with no layer, so the calculation doesn't show which way it moves a threshold.", "threshold_shift_of_all_cells_V": {"mean": -0.128, "standard_error": 0.069, "cells": 127, "mean_from_the_stack_with_no_layer": 0.135}, "r2SCAN": {"vacuum_step_hafnia_less_silica_eV": -1.972, "slab_gap_eV": 2.711, "highest_filled_state_shares": {"Si": 0.02, "O": 0.93, "Hf": 0.01, "Lu": 0.03, "Ti": 0.02}, "lowest_empty_state_shares": {"Si": 0.01, "O": 0.18, "Hf": 0.02, "Lu": 0.01, "Ti": 0.78}, "threshold_shift_V": -0.333, "largest_force_left_eV_per_angstrom": 0.073, "dopants": {"Lu": {"effective_coordination_number": 5.67, "oxygen_bond_angstrom": 2.231, "share_of_its_oxygens_on_Si": 0.48, "share_of_its_oxygens_on_Hf": 0.52}, "Ti": {"effective_coordination_number": 3.83, "oxygen_bond_angstrom": 1.85, "share_of_its_oxygens_on_Si": 0.44, "share_of_its_oxygens_on_Hf": 0.38}}, "Si_O_Si_bridges": 38, "oxygens_on_one_Si": 20, "O_O_bonds": 0}, "structure_from_the_learned_potentials": {"cell_angstrom": [10.5, 10.5, 29.0], "elements": "Si O Si Si Si O O Si O O Si O O O O O Si O Si O O O O Si O Si Si O O O O Si O O O Si Si Si O O O Si Si Si Si O Si O O O O O O Si O O Si O O O O O O O O O Si O O Si O O Hf Hf O O O O Hf O Hf O O O O O O O Hf O O O O Hf Hf O O O Hf Hf O O Hf Hf O O O Hf O O O O O O O Hf Hf O Hf O O O O O O O O Hf O Hf O Hf Hf O O Hf O Hf O Hf O Hf Hf O Lu Lu O O O Lu Ti O O O O O Ti O Ti O O Lu O O O Ti", "tags": "0001010000011000011101010110001101000011101101101010110000110100111010112122212111221112112122221221222122112211222122111122111212112112212211111111111111111111111111", "positions_angstrom": [[4.517, 4.554, 6.176], [3.075, 4.313, 6.87], [4.161, 9.939, 6.194], [1.123, 7.072, 15.524], [8.043, 7.101, 6.259], [4.459, 0.665, 10.171], [4.951, 3.144, 5.52], [3.866, 0.668, 8.674], [1.1, 3.578, 8.536], [8.564, 9.489, 8.625], [5.426, 1.963, 6.537], [0.399, 8.791, 12.839], [10.123, 7.526, 15.121], [9.339, 2.092, 8.265], [1.422, 2.11, 6.429], [8.844, 5.83, 5.663], [1.598, 0.598, 7.01], [6.496, 5.524, 16.425], [3.344, 7.942, 11.838], [7.663, 0.357, 10.662], [9.036, 8.365, 6.321], [5.84, 7.785, 15.238], [6.899, 2.22, 7.103], [6.29, 1.826, 14.055], [2.257, 0.732, 8.488], [5.269, 7.661, 10.464], [7.984, 9.303, 10.139], [7.51, 6.721, 7.757], [4.508, 1.939, 7.891], [8.569, 0.456, 6.368], [1.107, 2.199, 14.039], [2.271, 2.819, 13.049], [5.689, 4.797, 7.283], [4.913, 7.348, 12.065], [2.621, 10.382, 5.974], [6.006, 6.187, 8.056], [9.541, 4.578, 6.378], [8.461, 1.982, 6.884], [3.738, 8.278, 10.262], [5.674, 6.314, 9.642], [8.756, 8.36, 11.2], [9.264, 9.726, 7.158], [4.558, 3.993, 14.879], [3.798, 4.964, 17.659], [1.624, 3.633, 6.984], [1.727, 6.03, 14.39], [1.422, 5.765, 12.809], [5.227, 0.574, 5.722], [6.385, 8.809, 10.127], [0.638, 4.596, 6.119], [2.176, 8.354, 15.609], [5.017, 7.252, 7.335], [10.297, 5.985, 12.725], [5.283, 6.405, 15.818], [9.304, 4.631, 8.012], [4.519, 5.859, 5.185], [5.155, 7.275, 5.708], [0.322, 10.137, 7.202], [2.551, 1.029, 15.856], [3.018, 9.137, 12.878], [6.736, 7.377, 5.324], [8.238, 5.878, 14.388], [4.384, 8.617, 5.287], [4.37, 9.854, 7.833], [8.764, 3.391, 13.289], [9.624, 3.503, 10.421], [8.501, 10.253, 14.952], [8.979, 3.137, 5.862], [2.459, 5.03, 18.569], [10.008, 3.449, 8.897], [4.498, 9.936, 16.592], [1.695, 4.208, 12.433], [3.705, 2.973, 22.294], [0.143, 4.549, 17.706], [8.948, 1.562, 21.809], [3.707, 1.6, 23.769], [1.958, 4.091, 21.992], [0.468, 0.52, 19.827], [0.206, 2.976, 22.29], [6.145, 7.627, 17.942], [5.334, 1.656, 19.605], [8.935, 8.107, 18.132], [5.454, 1.562, 21.808], [3.703, 6.86, 23.74], [5.696, 2.102, 17.614], [0.145, 5.581, 19.531], [7.247, 8.061, 20.146], [1.96, 9.347, 21.98], [1.85, 6.811, 19.6], [3.921, 3.79, 16.441], [7.206, 4.421, 23.813], [9.036, 3.02, 18.071], [3.702, 4.418, 23.815], [0.208, 8.23, 22.261], [5.454, 5.569, 23.378], [8.954, 4.088, 21.998], [7.878, 9.677, 16.355], [3.711, 9.656, 23.799], [8.958, 0.306, 23.386], [5.634, 6.686, 19.635], [5.453, 4.088, 22.002], [0.208, 4.421, 23.807], [7.208, 8.227, 22.265], [1.064, 0.233, 13.016], [0.205, 6.86, 23.732], [5.451, 6.816, 21.786], [3.326, 0.917, 18.333], [8.905, 6.624, 19.58], [5.463, 9.345, 21.983], [1.958, 6.82, 21.782], [1.225, 2.713, 17.729], [5.048, 4.857, 18.701], [7.203, 1.602, 23.77], [0.21, 9.658, 23.799], [0.207, 1.602, 23.76], [9.1, 1.866, 19.687], [3.71, 8.228, 22.262], [7.203, 6.861, 23.741], [1.893, 1.933, 19.545], [3.746, 7.408, 20.031], [7.29, 5.44, 19.749], [8.615, 0.084, 18.946], [8.95, 6.817, 21.783], [7.212, 9.657, 23.804], [5.753, 10.31, 19.336], [5.064, 0.969, 14.739], [0.112, 8.014, 20.185], [1.957, 5.569, 23.371], [6.02, 3.266, 14.777], [7.203, 2.974, 22.296], [0.246, 2.989, 20.201], [7.094, 9.314, 18.325], [8.955, 5.568, 23.373], [2.494, 1.485, 12.193], [0.985, 6.242, 16.904], [5.46, 0.306, 23.387], [1.961, 1.564, 21.807], [0.64, 1.81, 15.971], [8.958, 9.346, 21.981], [1.961, 0.306, 23.384], [10.311, 3.82, 15.721], [10.37, 9.474, 18.738], [2.495, 9.694, 17.033], [3.672, 2.693, 20.198], [8.731, 2.135, 11.628], [8.111, 7.179, 16.079], [10.047, 0.349, 14.85], [6.338, 1.967, 12.413], [0.613, 0.004, 17.167], [7.15, 4.165, 17.976], [9.482, 4.7, 14.122], [10.241, 0.78, 11.853], [2.257, 6.746, 11.862], [3.589, 3.236, 13.873], [3.995, 6.387, 16.869], [5.721, 9.897, 12.624], [4.369, 1.266, 16.602], [7.147, 2.575, 20.03], [5.872, 0.463, 11.31], [1.789, 8.518, 18.463], [4.663, 5.549, 14.557], [4.686, 9.313, 14.324], [8.317, 8.986, 13.94], [7.648, 1.071, 14.492], [8.842, 5.602, 17.629], [9.461, 7.883, 12.931]]}, "structure_after_r2SCAN": {"cell_angstrom": [10.5, 10.5, 29.0], "elements": "Si O Si Si Si O O Si O O Si O O O O O Si O Si O O O O Si O Si Si O O O O Si O O O Si Si Si O O O Si Si Si Si O Si O O O O O O Si O O Si O O O O O O O O O Si O O Si O O Hf Hf O O O O Hf O Hf O O O O O O O Hf O O O O Hf Hf O O O Hf Hf O O Hf Hf O O O Hf O O O O O O O Hf Hf O Hf O O O O O O O O Hf O Hf O Hf Hf O O Hf O Hf O Hf O Hf Hf O Lu Lu O O O Lu Ti O O O O O Ti O Ti O O Lu O O O Ti", "tags": "0001010000011000011101010110001101000011101101101010110000110100111010112122212111221112112122221221222122112211222122111122111212112112212211111111111111111111111111", "positions_angstrom": [[4.517, 4.554, 6.176], [3.075, 4.313, 6.87], [4.161, 9.939, 6.194], [1.348, 7.177, 15.293], [8.043, 7.101, 6.259], [4.452, 0.66, 10.163], [4.951, 3.144, 5.52], [3.866, 0.668, 8.674], [1.1, 3.578, 8.536], [8.564, 9.489, 8.625], [5.426, 1.963, 6.537], [0.402, 8.832, 12.737], [10.314, 7.568, 14.991], [9.339, 2.092, 8.265], [1.422, 2.11, 6.429], [8.844, 5.83, 5.663], [1.598, 0.598, 7.01], [6.692, 5.665, 16.184], [3.29, 8.036, 11.624], [7.716, 0.344, 10.658], [9.036, 8.365, 6.321], [5.921, 7.899, 15.016], [6.899, 2.22, 7.103], [6.354, 1.87, 13.89], [2.257, 0.732, 8.488], [5.273, 7.692, 10.394], [8.004, 9.296, 10.129], [7.51, 6.721, 7.757], [4.508, 1.939, 7.891], [8.569, 0.456, 6.368], [1.18, 2.303, 13.862], [2.376, 2.87, 12.881], [5.689, 4.797, 7.283], [4.828, 7.431, 11.978], [2.621, 10.382, 5.974], [6.006, 6.187, 8.056], [9.541, 4.578, 6.378], [8.461, 1.982, 6.884], [3.775, 8.322, 10.073], [5.692, 6.313, 9.644], [8.756, 8.329, 11.168], [9.264, 9.726, 7.158], [4.661, 4.052, 14.716], [3.96, 5.115, 17.476], [1.624, 3.633, 6.984], [1.984, 6.215, 14.115], [1.546, 5.821, 12.598], [5.227, 0.574, 5.722], [6.401, 8.831, 10.098], [0.638, 4.596, 6.119], [2.368, 8.5, 15.391], [5.017, 7.252, 7.335], [10.419, 5.972, 12.602], [5.442, 6.484, 15.568], [9.304, 4.631, 8.012], [4.519, 5.859, 5.185], [5.155, 7.275, 5.708], [0.322, 10.137, 7.202], [2.679, 1.151, 15.674], [2.962, 9.253, 12.636], [6.736, 7.377, 5.324], [8.365, 6.176, 14.088], [4.384, 8.617, 5.287], [4.37, 9.854, 7.833], [8.758, 3.516, 13.205], [9.638, 3.516, 10.424], [8.603, 10.366, 14.786], [8.979, 3.137, 5.862], [2.661, 5.197, 18.438], [10.008, 3.449, 8.897], [4.594, 10.026, 16.459], [1.896, 4.282, 12.238], [3.874, 3.16, 22.106], [0.312, 4.721, 17.491], [9.118, 1.75, 21.62], [3.876, 1.788, 23.58], [2.127, 4.278, 21.804], [0.622, 0.716, 19.63], [0.376, 3.164, 22.101], [6.334, 7.779, 17.746], [5.503, 1.838, 19.427], [9.094, 8.288, 17.93], [5.623, 1.75, 21.62], [3.872, 7.048, 23.551], [5.817, 2.243, 17.435], [0.315, 5.774, 19.309], [7.408, 8.243, 19.959], [2.13, 9.535, 21.792], [2.028, 6.973, 19.428], [4.041, 3.918, 16.285], [7.375, 4.609, 23.624], [9.193, 3.151, 17.862], [3.871, 4.606, 23.626], [0.378, 8.418, 22.072], [5.623, 5.756, 23.19], [9.123, 4.275, 21.809], [7.961, 9.922, 16.223], [3.881, 9.844, 23.61], [9.128, 0.494, 23.198], [5.805, 6.86, 19.436], [5.623, 4.276, 21.814], [0.377, 4.608, 23.619], [7.378, 8.415, 22.076], [1.133, 0.262, 12.868], [0.374, 7.048, 23.544], [5.62, 7.003, 21.598], [3.426, 1.038, 18.161], [9.073, 6.804, 19.376], [5.632, 9.533, 21.795], [2.127, 7.008, 21.594], [1.39, 2.888, 17.519], [5.235, 5.029, 18.492], [7.372, 1.79, 23.581], [0.379, 9.846, 23.61], [0.377, 1.789, 23.571], [9.264, 2.036, 19.5], [3.879, 8.416, 22.074], [7.372, 7.048, 23.552], [2.054, 2.124, 19.349], [3.92, 7.602, 19.834], [7.464, 5.622, 19.561], [8.751, 0.238, 18.821], [9.119, 7.005, 21.595], [7.382, 9.845, 23.615], [5.876, 10.483, 19.169], [5.182, 0.987, 14.606], [0.268, 8.195, 20.009], [2.126, 5.756, 23.183], [6.11, 3.294, 14.65], [7.372, 3.162, 22.107], [0.404, 3.18, 20.007], [7.225, 9.499, 18.16], [9.124, 5.756, 23.185], [2.574, 1.525, 12.05], [1.277, 6.284, 16.64], [5.63, 0.494, 23.199], [2.131, 1.752, 21.618], [0.757, 1.948, 15.795], [9.127, 9.533, 21.793], [2.13, 0.494, 23.196], [10.414, 3.97, 15.524], [10.5, 9.651, 18.579], [2.603, 9.84, 16.872], [3.839, 2.87, 20.003], [8.74, 2.133, 11.613], [8.229, 7.387, 15.873], [10.152, 0.444, 14.691], [6.332, 2.031, 12.26], [0.727, 0.156, 16.99], [7.328, 4.338, 17.79], [9.518, 4.831, 13.974], [10.305, 0.812, 11.718], [2.207, 6.842, 11.559], [3.68, 3.258, 13.754], [4.175, 6.5, 16.638], [5.75, 9.922, 12.563], [4.497, 1.367, 16.439], [7.31, 2.759, 19.837], [5.904, 0.467, 11.235], [1.9, 8.628, 18.252], [4.832, 5.588, 14.338], [4.612, 9.344, 14.2], [8.42, 9.001, 13.929], [7.773, 1.145, 14.19], [9.016, 5.771, 17.434], [9.506, 7.853, 12.864]]}, "run_times": ["melt and quench of 2 cells with the learned potential PET-MAD, 64 runs (166 atoms): 2,174 to 5,168 s each on 4 vCPUs (AMD EPYC, Intel Xeon).", "r²SCAN relaxation, 128 runs (166 atoms): 127 to 1,199 s each on 16 vCPUs (AMD EPYC, Intel Xeon).", "HSE06 single point, 3 runs (166 atoms): 508 to 997 s each on 16 vCPUs (AMD EPYC, Intel Xeon)."]}